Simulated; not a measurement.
{"formula": "NbPd9Ag2", "space_group": "P4/mmm", "property": "relaxed structure and formation energy", "method": {"name": "r²SCAN", "program": "dft", "known_error": "On alloys and other crystals with few anions or none in our tests, it missed measured formation enthalpies by 0.05 eV per atom and volumes by 1.5% on average. Its competing phases and elements may have used any of our builds. Put on one zero, their energies agreed within 0.13 meV per atom in nine of ten, but about one magnetic run in fifty ended in another state."}, "notes": ["A learned potential took the relaxation's first steps, and DFT finished it. No distortion of lower symmetry was looked for, except any that an order of spins or orbitals brings, so the crystal may be unstable against one.", "The hull is built from a list of measured and predicted phases of these elements, in the same method. Most of those were relaxed by a learned potential and then loosely by DFT, which in a few left the potential's cell as it was.", "In our tests the cohesive energies of 22 transition metals missed by 0.4 eV per atom on average, and a compound carries its elements' errors in proportion.", "The states at the Fermi level are averaged over about 0.1 eV.", "A label such as Pd1 counts that element's sites, in the structure's order.", "The formation energy is relative to bcc Nb, fcc Pd (ferromagnetic in r²SCAN, unlike the real metal; the moments lower that metal by about 10 meV per Pd atom) and fcc Ag.", "Our list of phases has no other structure of this formula, so none was compared."], "structure": {"cell": {"a": 3.955, "c": 11.834}, "sites": [["Nb", "1a", 0, 0, 0], ["Pd", "1c", 0.5, 0.5, 0], ["Pd", "2e", 0, 0.5, 0.5], ["Pd", "2h", 0.5, 0.5, 0.329], ["Pd", "4i", 0, 0.5, 0.1594], ["Ag", "2g", 0, 0, 0.3337]], "relaxed_in": "r²SCAN", "before_relaxation": {"source": "a calculated one from the Alexandria database", "space_group": "P4/mmm", "cell": {"a": 3.993, "c": 11.964}, "sites": [["Nb", "1a", 0, 0, 0], ["Pd", "1c", 0.5, 0.5, 0], ["Pd", "2e", 0, 0.5, 0.5], ["Pd", "2h", 0.5, 0.5, 0.3293], ["Pd", "4i", 0, 0.5, 0.1595], ["Ag", "2g", 0, 0, 0.3333]]}}, "values": {"formation_energy_eV_per_atom": -0.198, "energy_above_hull_meV_per_atom": 44, "cohesive_energy_eV_per_atom": 4.29, "band_gap_eV": 0.0, "states_at_fermi_level_per_eV_per_atom": 0.72, "unenhanced_sommerfeld_coefficient_mJ_per_K2_per_mol_of_atoms": 1.7, "density_g_per_cm3": 11.36, "volume_Å3_per_atom": 15.42, "magnetic_order": "none", "dimensions_of_bonding": 3, "is_polar": false, "nearest_neighbours_Å": {"Nb–Pd": 2.73, "Pd–Pd": 2.73, "Pd–Ag": 2.79}, "neighbours": {"Nb": "12 Pd (8 at 2.73 and 4 at 2.80 Å) [cuboctahedron]", "Pd1": "8 Pd at 2.73 Å and 4 Nb at 2.80 Å [cuboctahedron]", "Pd2": "4 Ag at 2.79 Å and 8 Pd (4 at 2.80 and 4 at 2.83 Å) [cuboctahedron]", "Pd3": "4 Ag at 2.80 Å and 8 Pd (4 at 2.82 and 4 at 2.83 Å) [cuboctahedron]", "Pd4": "2 Nb at 2.73 Å, 8 Pd (2 at 2.73, 4 at 2.80 and 2 at 2.82 Å) and 2 Ag at 2.86 Å [cuboctahedron]", "Ag": "12 Pd (4 at 2.79, 4 at 2.80 and 4 at 2.86 Å) [cuboctahedron]"}, "shortest_distances_of_other_pairs_Å": {"Ag–Ag": 3.94, "Nb–Ag": 3.95, "Nb–Nb": 3.95}, "lowest_mixture_of_other_formulas": [{"formula": "NbPd8", "space_group": "I4/mmm", "share_of_atoms": 0.75, "formation_energy_eV_per_atom": -0.299, "structure_is_from": "OQMD"}, {"formula": "PdAg3", "space_group": "P4/mmm", "share_of_atoms": 0.143, "formation_energy_eV_per_atom": -0.075, "structure_is_by_analogy": true}, {"formula": "Pd4Ag5", "space_group": "C2/m", "share_of_atoms": 0.107, "formation_energy_eV_per_atom": -0.076, "structure_is_from": "Alexandria"}], "energy_above_that_mixture_meV_per_atom": 44}, "notes_on_the_results": {"notes": ["No lower state came from starting with parallel or opposed spins."]}, "run_times": {"relaxation_and_ground_state": ["The learned potential PET-MAD, first guess at the structure, which DFT may not use (12 atoms): 10 s on 4 vCPUs (AMD EPYC).", "r²SCAN single point, 9 runs (12 atoms): from 13 s (196 k-points, light settings) to 34 s (243 k-points, spin-polarised, light settings) on 4 vCPUs (Intel Xeon), summing to 3.6 min.", "r²SCAN single point, 4 runs (spin-polarised, light settings): from 11 s (12 atoms, 243 k-points) to 34 s (24 atoms, 100 k-points) on 16 vCPUs (Intel Xeon), summing to 82 s.", "r²SCAN relaxation (12 atoms, 196 k-points, 4 steps): 10 s on 16 vCPUs (Intel Xeon).", "r²SCAN single point with band energies (12 atoms, 256 k-points, bands at 126 k-points): 11 s on 16 vCPUs (Intel Xeon).", "Together these used 43 vCPU-minutes."]}}